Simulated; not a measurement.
{"material": "amorphous Zn₇₆Mg₂₄ oxide", "family": "amorphous oxide semiconductors", "design": {"base": "Zn", "second": "Mg", "second_percent": 24, "third": null, "third_percent": 0, "fourth": null, "fourth_percent": 0}, "nominal_atomic_percent": {"Mg": 12.0, "O": 50.0, "Zn": 38.0}, "method": "One cell of this glass, which learned potentials quenched from the melt and DFT then relaxed. One cell's values scatter about the glass's. Springs kept the hot anions from pairing. So fast a quench leaves more disorder than a real glass has, and the composition may really crystallise or unmix. VASP then calculated the cells in r²SCAN+rVV10 at one k-point, without spin. A cell counts as relaxed if no force is over 0.15 eV/Å. A learned potential proposes how the ions follow a strain or a field, and directions in which it slides are pinned. That can leave one cell's modulus a fifth too high. The moduli are Voigt's averages, an upper bound. Neighbours are counted within 1.32 times the cation's usual distance to its three nearest anions, and their means are over the cations. The mean bond length averages each kind of bond's median. The formation energy is from the elements' crystals and molecules, whose runs had their own cutoff and k-meshes, with no correction. The electrons' responses are plain r²SCAN's. ε∞ is from our DFT code, by perturbation theory on a 3×3×3 mesh, with the cells as VASP had relaxed them. The ions' part of κ is VASP's, with Born charges from a finite field at one k-point. The spectrum is VASP's, of independent electrons on a 3×3×3 mesh, with the empty bands raised by HSE06's shift. Tauc's line is fitted where α is 30,000 to 200,000 per cm, and no gap is given where it ends well below the cells' lowest transitions. The index is at 633 nm, from our DFT code's ε∞, with that spectrum's dispersion.", "check_against_measurements": {"summary": "Against measurements on dense films and bulk glasses of oxides and oxynitrides, this method's mean error, and its root-mean-square error in a change, were: density 1% low and 5% (45 cases); Young's modulus 18% low and 21% (29 cases); index 1% high and 3% (34 cases); dielectric constant κ 3% low and 37% (76 cases); Tauc gap 13% low and 23% (31 cases, and 1 with no value). Over amorphous materials of all sorts, they were 1% high and 2% for 50 bond lengths, and 1% high and 13% for 53 coordination numbers. No formation energy or thermal conductivity was compared. Those cases had ε∞ from VASP's finite field at one k-point, so the index and κ with our DFT code's ε∞ haven't been compared with measurements.", "properties": {"density": {"bar": "met", "least_change_taken_as_resolved": "12%"}, "Young's modulus": {"bar": "missed, with an error in a change of 21% (23% among films), against a bar of 11% and 64% for predicting no change", "least_change_taken_as_resolved": "26%"}, "refractive index": {"bar": "missed, with an error in a change of 4.1% among films, against a bar of 3.5% and 19% for predicting no change", "least_change_taken_as_resolved": "7%"}, "dielectric constant κ": {"bar": "missed, with an error in a change of 37% (45% among films), against a bar of 15% and 90% for predicting no change", "least_change_taken_as_resolved": "57%"}, "mean bond length": {"bar": "missed, with an error in a change of 2.7% among films, against a bar of 2% and 22% for predicting no change", "least_change_taken_as_resolved": "4%"}, "mean coordination number": {"bar": "missed, with an error in a change of 13% (15% among films), against a bar of 10% and 69% for predicting no change", "least_change_taken_as_resolved": "17%"}}}, "atoms_in_the_cell": {"Mg": 12, "O": 50, "Zn": 38}, "density_g_per_cm3": 4.774, "youngs_modulus_gpa": 84.112, "mean_coordination": 4.06, "mean_bond_length_angstrom": 1.982, "formation_energy_ev_per_atom": -1.815, "static_dielectric_constant": 11.38, "refractive_index": 2.005, "bulk_modulus_gpa": 105.116, "shear_modulus_gpa": 30.773, "electronic_dielectric_constant": 3.81, "hse06_gap_between_levels_at_gamma_ev": 2.738, "failures": [], "structure_from_the_learned_potential": {"cubic_cell_side_angstrom": 10.794, "positions_angstrom": {"Mg": [[3.054, 1.541, 0.926], [8.026, 4.562, 5.288], [4.609, 7.358, 2.051], [1.308, 3.632, 0.028], [1.902, 7.016, 10.712], [9.126, 1.267, 4.469], [7.471, 0.949, 1.626], [6.164, 5.745, 7.109], [10.165, 8.357, 2.478], [4.934, 3.044, 6.237], [9.637, 6.487, 0.305], [1.497, 0.002, 9.782]], "O": [[4.404, 1.636, 10.172], [7.848, 0.441, 7.852], [5.057, 4.63, 10.324], [9.26, 2.91, 5.533], [7.969, 5.341, 0.378], [4.047, 1.233, 2.726], [5.401, 5.5, 2.331], [0.508, 3.445, 8.23], [2.952, 6.486, 1.515], [1.212, 1.66, 0.087], [10.112, 2.216, 2.994], [6.653, 3.904, 6.637], [7.359, 0.826, 3.63], [2.374, 8.683, 6.313], [10.368, 10.31, 9.202], [9.356, 5.502, 6.443], [4.436, 6.443, 7.831], [8.373, 5.124, 3.372], [6.095, 10.425, 1.078], [10.408, 4.386, 0.657], [1.503, 5.603, 6.664], [2.099, 5.229, 9.879], [8.764, 8.253, 0.901], [0.42, 7.204, 1.257], [0.556, 4.864, 3.75], [5.491, 7.643, 0.15], [4.695, 3.371, 4.364], [2.275, 0.482, 7.951], [6.56, 6.18, 5.207], [2.681, 3.397, 1.672], [3.614, 3.511, 7.579], [3.85, 6.774, 4.743], [10.376, 0.064, 5.629], [9.812, 8.41, 7.042], [0.165, 10.049, 1.77], [5.359, 1.408, 7.149], [4.878, 9.63, 8.613], [3.378, 8.915, 2.834], [8.5, 2.914, 8.855], [8.83, 8.592, 3.94], [7.062, 6.758, 8.512], [1.909, 8.578, 9.405], [6.654, 2.738, 1.624], [0.653, 7.66, 4.118], [6.216, 8.246, 3.015], [3.009, 10.393, 0.399], [8.964, 0.833, 0.469], [10.224, 6.657, 9.217], [6.268, 9.348, 5.718], [1.856, 2.336, 5.244]], "Zn": [[0.218, 3.101, 4.553], [7.114, 2.277, 7.57], [3.74, 4.922, 8.902], [2.963, 2.729, 3.549], [2.507, 8.319, 4.439], [5.377, 7.88, 5.064], [0.703, 5.4, 8.491], [6.444, 6.022, 10.304], [9.892, 4.199, 2.5], [3.794, 1.669, 8.323], [1.406, 6.162, 2.608], [9.661, 3.62, 7.3], [5.741, 2.062, 3.329], [10.71, 1.25, 1.452], [6.08, 10.42, 7.238], [9.341, 10.26, 7.279], [7.081, 4.637, 1.991], [1.945, 9.462, 1.675], [10.335, 8.861, 5.214], [4.801, 10.445, 10.376], [1.861, 3.621, 6.817], [5.007, 5.277, 4.2], [9.671, 9.76, 0.175], [9.039, 1.092, 9.368], [6.916, 8.607, 1.09], [2.993, 6.802, 6.588], [0.261, 8.373, 8.531], [8.831, 6.832, 7.778], [4.646, 10.258, 2.385], [3.897, 4.819, 1.212], [8.959, 3.894, 10.349], [7.214, 9.726, 4.092], [5.589, 2.89, 0.067], [5.371, 7.816, 8.936], [1.288, 0.705, 6.324], [0.131, 6.029, 5.324], [3.036, 9.388, 7.938], [7.7, 6.976, 3.746]]}}, "structure_relaxed_by_dft": {"cubic_cell_side_angstrom": 10.754, "positions_angstrom": {"Mg": [[3.052, 1.509, 0.943], [7.97, 4.548, 5.267], [4.594, 7.329, 2.013], [1.336, 3.619, 0.129], [1.912, 6.948, 10.624], [9.084, 1.265, 4.447], [7.446, 0.952, 1.606], [6.135, 5.748, 7.088], [10.125, 8.338, 2.483], [4.932, 3.036, 6.213], [9.632, 6.479, 0.312], [1.496, 0.011, 9.746]], "O": [[4.382, 1.63, 10.15], [7.837, 0.439, 7.85], [5.062, 4.618, 10.268], [9.193, 2.908, 5.486], [7.971, 5.341, 0.398], [4.039, 1.208, 2.72], [5.382, 5.494, 2.321], [0.479, 3.353, 8.111], [2.95, 6.438, 1.476], [1.217, 1.66, 0.099], [10.068, 2.223, 2.989], [6.634, 3.908, 6.645], [7.334, 0.827, 3.602], [2.29, 8.691, 6.272], [10.359, 10.261, 9.172], [9.297, 5.491, 6.405], [4.401, 6.441, 7.796], [8.353, 5.123, 3.378], [6.078, 10.393, 1.067], [10.405, 4.423, 0.679], [1.457, 5.588, 6.657], [2.075, 5.15, 9.839], [8.74, 8.208, 0.923], [0.471, 7.255, 1.23], [0.575, 4.849, 3.745], [5.463, 7.633, 0.149], [4.683, 3.361, 4.347], [2.257, 0.482, 7.928], [6.516, 6.161, 5.188], [2.688, 3.373, 1.682], [3.6, 3.509, 7.529], [3.788, 6.736, 4.749], [10.337, 0.078, 5.601], [9.786, 8.377, 7.008], [0.165, 10.018, 1.793], [5.338, 1.408, 7.133], [4.859, 9.608, 8.567], [3.355, 8.835, 2.799], [8.467, 2.924, 8.852], [8.796, 8.576, 3.933], [7.029, 6.756, 8.489], [1.943, 8.502, 9.344], [6.649, 2.742, 1.606], [0.631, 7.625, 4.079], [6.171, 8.224, 3.012], [2.978, 10.332, 0.395], [8.949, 0.823, 0.472], [10.198, 6.618, 9.186], [6.229, 9.31, 5.695], [1.854, 2.307, 5.203]], "Zn": [[0.207, 3.095, 4.559], [7.07, 2.272, 7.601], [3.72, 4.905, 8.865], [2.951, 2.695, 3.546], [2.486, 8.304, 4.409], [5.319, 7.854, 5.03], [0.653, 5.291, 8.476], [6.449, 6.012, 10.274], [9.855, 4.191, 2.508], [3.762, 1.681, 8.306], [1.419, 6.144, 2.594], [9.568, 3.612, 7.256], [5.721, 2.065, 3.298], [10.688, 1.232, 1.475], [6.074, 10.391, 7.209], [9.34, 10.231, 7.273], [7.063, 4.642, 1.995], [1.905, 9.282, 1.591], [10.319, 8.846, 5.193], [4.777, 10.391, 10.338], [1.859, 3.618, 6.753], [4.96, 5.265, 4.182], [9.658, 9.71, 0.181], [9.055, 1.107, 9.341], [6.9, 8.584, 1.091], [2.93, 6.796, 6.582], [0.3, 8.31, 8.461], [8.795, 6.817, 7.753], [4.607, 10.189, 2.367], [3.913, 4.779, 1.203], [8.952, 3.892, 10.343], [7.172, 9.702, 4.067], [5.608, 2.876, 0.028], [5.33, 7.798, 8.909], [1.283, 0.706, 6.301], [0.105, 6.023, 5.298], [3.036, 9.366, 7.885], [7.681, 6.969, 3.776]]}}, "run_times": ["melt and quench on the learned potential PET-MAD-S 1.6, 3 runs (100 atoms): 2,295 to 3,267 s each on 16 vCPUs (AMD EPYC, Intel Xeon).", "r²SCAN response to a field in our DFT code, 4 runs (100 atoms): 26 to 27 s each on one H100."]}